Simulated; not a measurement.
{"formula": "Ag3PdF7", "space_group": "Cm", "property": "second-order optical susceptibility", "method": {"name": "r²SCAN perturbation theory to third order, for the electrons at low frequency with the ions held", "program": "The DFT code, with our own scripts for the figures over directions", "known_error": "In our tests on CdTe, ZnGeP₂, GaAs and ZnO, whose gaps in r²SCAN are under 1.5 eV, the largest entries were 1.2, 1.2, 1.35 and 3.2 times those measured with infrared light (ZnO's by Zu et al., arXiv:2304.14532), and a smaller entry was far rougher."}, "notes": ["The response has local fields but no excitons, and keeps r²SCAN's own gap, which is about 0.9 eV on its k-mesh, though a mesh can miss the band edges.", "d is half of χ⁽²⁾, in Voigt's notation with x along a, y along b and z normal to both. Symmetry, and Kleinman's at low frequency, gives the entries that aren't listed, and all change sign in the inverted crystal.", "A powder's d is Kurtz and Perry's root mean square over orientations, which ignores phase matching. The largest d is a size, without its sign.", "Miller's ratio is the powder's d over the cube of the mean linear susceptibility.", "The remaining notes are on the crystal's structure and ground state.", "r²SCAN puts Cu's and Ag's filled d levels too high, so such a compound's gap is typically 1 to 2 eV too narrow, and can close."], "caution": "The crystal's structure or ground state is in some doubt; see the notes after the results.", "structure": {"cell": {"a": 7.78, "b": 7.771, "c": 5.798, "beta": 118.3}, "sites": [["Ag", "2a", 0, 0, 0], ["Ag", "4b", 0.0012, 0.2366, 0.406], ["Pd", "2a", 0.4944, 0, -0.0852], ["F", "2a", 0.3564, 0, 0.1218], ["F", "2a", 0.6437, 0, 0.7268], ["F", "2a", 0.98, 0, 0.602], ["F", "4b", 0.1586, 0.3161, 0.1444], ["F", "4b", 0.3318, 0.1788, 0.6825]], "relaxed_in": "r²SCAN", "starting_structure": "a calculated one from the Alexandria database"}, "values": {"powder_d_pm_per_V": 86.0, "largest_d_with_pump_and_harmonic_polarised_alike_pm_per_V": 188, "light_polarised_for_that_d": "at θ = 51° from z and φ = 0° from x", "d_pm_per_V": {"d31": 93.1, "d33": 76.3, "d11": 68.8, "d13": 32.7, "d32": 12.0, "d12": -5.74}, "refractive_indices_for_light_polarised": {"along b": 2.122, "at θ = 43° from z and φ = 180° from x": 2.179, "at θ = 47° from z and φ = 0° from x": 3.115}, "miller_ratio_pm_per_V": 0.572}, "ground_state": {"method": "r²SCAN", "program": "dft", "energy_above_hull_meV_per_atom": 29, "magnetic_order": "none"}, "notes_on_the_results": {"notes": ["The remaining notes are on the crystal's structure and ground state.", "The crystal's relaxation moved far from the starting structure."]}, "run_times": {"this_property": ["r²SCAN DFPT Raman tensors and χ⁽²⁾ with their ground state (11 atoms, 100 k-points, 8×8×8 k-mesh for the density and further k-points of its own for the field's response): 13 min on 16 vCPUs (Intel Xeon)."]}}